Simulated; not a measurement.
{"formula": "Na4MgTeO6", "space_group": "C2", "property": "point defect", "of": {"defect": "Al on Mg's site"}, "method": {"name": "r²SCAN supercell at one k-point, searched from several starting structures in PBEsol, corrected for its size, and set against HSE06's band edges", "program": "VASP 6.6.1, with our DFT code for the band edges and the permittivity, and pydefect 0.10.1 for the correction"}, "notes": ["Charges from +1 to −1 were calculated, in a supercell of 96 atoms whose images lie 10.9 Å apart. There, at one mean-value k-point, away from Γ, VASP relaxed twelve defect structures with PBEsol, and then, with r²SCAN, the best at each charge that the defect held. A relaxation stops, often at its first step in the second functional, once it is predicted to gain under 4 meV more in the first or 8 meV in the second, and that gain is counted. One that runs out of steps may have up to 50 meV left. The size correction (after Kumagai and Oba) uses a static permittivity of 6.8 to 10.8 by axis.", "The remaining notes are on the crystal's structure and ground state.", "The gap in r²SCAN is typically 20 to 30% too narrow, by our tests."], "caution": "Some of these results are doubtful; see the notes after them.", "values": {"host_band_gap_eV": 4.6, "stable_charges": [1, 0], "further_charges_may_be_stable": true, "transition_levels": [{"charges": "+1/0", "above_valence_band_eV": null, "below_conduction_band_eV": null}], "formation_energy_with_fermi_level_at_valence_band_top_eV": {"+1": -2.15, "0": null, "-1": 6.15}, "formation_energy_with_fermi_level_in_mid_gap_eV": 0.15, "growth_for_these_energies": {"favours_the_defect": "most", "chemical_potentials_from_elements_at_0_K_eV": {"Al": -5.52, "Mg": -4.1}, "in_equilibrium_with": ["solid Na₄TeO₅ from the Materials Project", "solid NaAlO₂ from the Materials Project", "solid Na₂TeO₃ from the Materials Project"]}, "unpaired_electrons": {"+1": 0, "0": 1}}, "structure": {"cell": {"a": 5.449, "b": 9.397, "c": 5.67, "beta": 109.25}, "sites": [["Na", "2a", 0, 0, 0], ["Na", "2a", 0, 0.3177, 0], ["Na", "2a", 0, 0.6637, 0], ["Na", "2b", 0, 0.1597, 0.5], ["Mg", "2b", 0, 0.8273, 0.5], ["Te", "2b", 0, 0.4927, 0.5], ["O", "4c", 0.2001, 0.6477, 0.7077], ["O", "4c", 0.225, 0.4811, 0.296], ["O", "4c", 0.2361, 0.351, 0.709]], "relaxed_in": "r²SCAN", "starting_structure": "a guess, made by putting other elements into another crystal's structure, and relaxing or resizing it with learned potentials"}, "ground_state": {"method": "r²SCAN", "program": "our DFT code", "energy_above_hull_meV_per_atom": 0, "magnetic_order": "none"}, "notes_on_the_results": {"notes": ["Aligned by the mean electrostatic potential, HSE06's valence-band top lies 0.86 eV below r²SCAN's, and its conduction-band bottom 0.27 eV above r²SCAN's, whose gap is 3.48 eV with the supercell's settings. These values leave out spin–orbit coupling, which hardly changes the ground state's gap. Unless it is said below, a deep level stays put while those edges move, so its depth changes by that edge's shift.", "It isn't known whether the defect can turn negative.", "At a charge of +1, it has 6 O at 1.97 to 2.00 Å, where Mg had 6 O at 2.13 to 2.16 Å. At a charge of 0 the defect has the localised electron. 25% of its orbital is on one Te, with 68% in all on six O nearby. The Te's 6 bonds to O, of 1.94 to 1.99 Å, lengthen by between 0.08 and 0.19 Å.", "The following capture's numbers are only for information, and aren't settled, since the energy of one of its two charges isn't. At a charge of 0 the defect can capture a hole from the valence-band top, which frees 3.35 eV. The atoms then move, by 1.7 amu^½ Å in mass-weighted distance, and give 1.57 eV to phonons, so the emission peaks at 1.78 eV. Of that relaxation, 0.41 eV is the correction for the cell's size, mostly for the ions' polarisation beyond it. The motion and its forces are only those within the cell. By the forces that set off that motion, the phonons' mean energy is 62 meV, and so the Huang–Rhys factor is 25. That makes the band 0.74 eV wide at half its height in the cold, and 0.81 eV at 300 K. The two states' parabolas cross 0.50 eV up, which is the classical barrier to capture without light. Any error in HSE06's gap passes into these energies.", "At a charge of 0 the electron is loosely trapped. In our tests such ones came out up to 1.1 eV deeper than in HSE06, so that charge's energy and levels aren't settled.", "These numbers aren't settled, and are only for information. With the Fermi level at the valence-band top, the formation energy came out at 1.21 eV at a charge of 0. A localised carrier's energy is from an orbital of the distorted cell without it, and moves with its band edge from r²SCAN to HSE06. Counted from the valence-band top, the runs put the level (+1/0) at 3.35 eV.", "O₂ is taken as no richer than at 1000 K and 1 bar, and all else is at 0 K. With the Fermi level less than 2.15 eV above the valence-band top its energy is below zero, so it would form until it had pushed the Fermi level back.", "Only the nearest neighbours are listed, so longer bonds may be left out. HSE06 often makes so wide a gap too narrow, by a few tenths of an eV or, in the widest, by over 2 eV, so levels may lie further from one edge or both than is given, and one just inside the true gap may be missed. The edges' error also passes into the formation energies of charged states, and of those with a shallow or localised carrier.", "Another form of this crystal is 1 meV per atom lower, so this one may be unstable to a distortion that this supercell can't hold."], "on_the_method": {"known_error": "Twenty donors' levels were 0.15 eV from measured ones on average, but the seven deeper than 0.1 eV were 0.4 off and the worst 1.4; formation energies were 0.5 eV off for Schottky and Frenkel pairs, nearly all in halides, and a like calculation of neutral oxygen vacancies was 0.8 eV off."}}, "run_times": {"this_property": ["Our DFT code, r²SCAN single point (12 atoms, 84 k-points): 12 s on 4 vCPUs (Intel Xeon).", "Our DFT code, HSE06 single point with band energies (12 atoms, 36 k-points, bands at 1 k-point): 48 s on 16 vCPUs (Intel Xeon).", "Our DFT code, r²SCAN single point with band energies (12 atoms, 135 k-points, bands at 4 k-points): 17 s on 4 vCPUs (Intel Xeon).", "Our DFT code, r²SCAN DFPT Γ-point phonons, permittivity and Born charges with their ground state (12 atoms, 84 k-points, further k-points of its own for the field's response): 41 s on 16 vCPUs (Intel Xeon).", "pydefect, finite-size charge corrections, 15 runs: 1 to 2 s each on 4 vCPUs (AMD EPYC), summing to 29 s.", "Its runs, timed or not, include those on the perfect crystal, and any on an element, but not those behind its hull of competing phases."]}}